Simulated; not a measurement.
{"formula": "Ca2InAlO5", "space_group": "Cmc2_1", "property": "refractive index and optical absorption", "method": {"name": "r²SCAN by independent particles, moved to HSE06's gap, without excitons, local fields, phonons or spin–orbit coupling", "program": "dft", "known_error": "In our tests on 54 crystals with direct gaps over 1.2 eV, it missed the refractive index measured below the gap by 3% on average, while Abbe numbers were about a quarter too high, and absorption near the edge was often only half the measured."}, "notes": ["The remaining notes are on the crystal's structure and ground state.", "The gap in r²SCAN is typically 20 to 30% too narrow, by our tests."], "structure": {"cell": {"a": 3.238, "b": 12.924, "c": 10.395}, "sites": [["Ca", "4a", 0, 0.094, 0], ["Ca", "4a", 0, 0.1472, 0.372], ["In", "4a", 0, 0.2156, 0.6545], ["Al", "4a", 0, 0.4749, 0.2334], ["O", "4a", 0, 0.0447, 0.6563], ["O", "4a", 0, 0.2748, 0.0123], ["O", "4a", 0, 0.3232, 0.2845], ["O", "4a", 0, 0.3802, 0.6815], ["O", "4a", 0, 0.49, 0.8981]], "relaxed_in": "r²SCAN", "starting_structure": "a calculated one from the Alexandria database"}, "values": {"refractive_index_at_long_wavelengths": 1.85, "electronic_permittivity": 3.44, "refractive_index_at_589_nm": 1.88, "refractive_index_at_589_nm_by_polarisation": {"along a": 1.9, "along b": 1.89, "along c": 1.86}, "birefringence_at_long_wavelengths": 0.032, "birefringence_at_589_nm": 0.033, "abbe_number": 42, "onset_of_direct_absorption_at_1_per_μm_eV": 4.99, "onset_above_band_gap_eV": 0.31, "onset_of_direct_absorption_at_10_per_μm_eV": 5.63, "direct_absorption_at_589_nm_per_μm": 0, "efficiency_of_an_ideal_solar_cell_0.5_μm_thick_by_direct_absorption_percent": 0.0}, "ground_state": {"method": "r²SCAN", "program": "dft", "energy_above_hull_meV_per_atom": 56, "magnetic_order": "none"}, "notes_on_the_results": {"notes": ["Every transition is moved up by 0.91 eV, which makes the least direct gap 4.79 eV, as in HSE06. The band gap in HSE06 is 4.68 eV, and without phonons nothing is absorbed between the two.", "The transition across r²SCAN's least direct gap, at Γ, is forbidden or nearly so: its Kane energy 2|p|²/m is under 0.01 eV. The first transition at that point whose mean Kane energy is 1 eV or more lies 0.16 eV higher.", "Some polarisation reaches 1 per μm at 4.95 eV, and at 5.10 eV all of them do, a spread of 0.14 eV. By axis, it is first reached at 5.10 eV along a, 4.95 eV along b and 5.07 eV along c.", "Up to 12 eV, the mean ε₂, smoothed by 0.1 eV, has peaks of 4.2 at 8.9 eV and 4.5 at 10.1 eV.", "The onsets share the error of HSE06's gap. In our tests on crystals other than halides to which it gave 4 to 6 eV, HSE06 missed 14 measured band gaps by 0.4 eV on average, nearly always too narrow, and 28 edges of absorption by as much, either way."]}, "run_times": {"this_property": ["HSE06 single point with band energies (18 atoms, 24 k-points, bands at 5 k-points): 18 s on 16 vCPUs (AMD EPYC).", "r²SCAN single point with independent-particle optics (18 atoms, 96 k-points, 136 bands, k·p interpolation between the k-points): 88 s on 4 vCPUs (AMD EPYC).", "r²SCAN single point with independent-particle optics (18 atoms, 96 k-points, 1 k-point for the optics, 50 empty bands): 39 s on 4 vCPUs (AMD EPYC).", "Together these used 13 vCPU-minutes."]}}